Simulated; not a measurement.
{"formula": "BaYbFe4O7", "space_group": "P2_1", "property": "effective masses", "method": {"name": "r²SCAN+U without spin–orbit coupling or phonons, as the bare bands' conductivity masses, averaged over each edge's carriers at 300 K", "program": "The DFT code and BoltzTraP2 26.3.1"}, "notes": ["A carrier's mass is the harmonic mean over directions.", "The distance to the next band is the least at one k-point, among the states within 0.1 eV of the edge.", "A density-of-states mass is that of one band with both spins which would hold as many carriers.", "Spin–orbit coupling on its heavy atoms can change the masses markedly.", "The moments are held in their order, which a real crystal may have lost at 300 K. Another order, even of nearly the same energy, can halve or double a heavy mass.", "Values are capped at 50 mₑ. A heavier mass is only rough, and the interpolation's noise can make it far too light.", "These masses can depend strongly on the U, and with the same U two codes differed by a quarter in one of our tests. Real carriers in such a crystal may hop as small polarons, which are left out.", "Coordinates of k are in the reciprocal axes of the conventional cell.", "The remaining notes are on the crystal's structure and ground state.", "r²SCAN binds trivalent Yb too weakly, by about 0.6 eV for each Yb atom beyond its usual error, and divalent YbCl₂ by 0.4, in our tests against measurement. It also puts Yb's filled 4f levels too high, which narrows the gap of a compound of divalent Yb or closes it.", "Beside the open 4f shell of trivalent Ce, Eu or Yb, the gap in r²SCAN+U usually opens at the 4f levels, and was 4 to 8 times too narrow in our tests on five oxides.", "r²SCAN+U can choose the wrong magnetic order, or give one to a crystal that really has none.", "With a U, an order of the d orbitals can distort a crystal far more than it really does."], "caution": "Some of these results are doubtful; see the notes after them.", "structure": {"cell": {"a": 6.232, "b": 9.126, "c": 6.285, "beta": 91.11}, "sites": [["Ba", "2a", 0.2363, 0, 0.2676], ["Yb", "2a", 0.2447, 0.2521, 0.7501], ["Fe", "2a", 0.0113, 0.8738, 0.771], ["Fe", "2a", 0.2384, 0.6273, 0.4911], ["Fe", "2a", 0.2845, 0.6313, 0.9715], ["Fe", "2a", 0.4987, 0.8706, 0.7339], ["O", "2a", 0.0279, 0.243, 0.4579], ["O", "2a", 0.0488, 0.7795, 0.0383], ["O", "2a", 0.2254, 0.4968, 0.7379], ["O", "2a", 0.2352, 0.4969, 0.2322], ["O", "2a", 0.2458, 0.0007, 0.7197], ["O", "2a", 0.4356, 0.2199, 0.0527], ["O", "2a", 0.461, 0.7716, 0.4431]], "relaxed_in": "r²SCAN+U (U = 2.5 eV on Fe)", "starting_structure": "a calculated one from the Materials Project"}, "values": {"electron_mass_mₑ": 26, "electron_masses_by_direction_mₑ": {"at 5° from the normal to the bc plane": 18, "along b": 20, "at 5° from c": "over 50"}, "electron_density_of_states_mass_mₑ": 10, "effective_density_of_conduction_states_at_300_K_per_cm3": 8e+20, "conduction_bottom_at": "zone-boundary point k = (0, 0, 0.5)", "distance_to_the_next_conduction_band_of_its_spin_eV": 0.0, "distance_to_the_conduction_bottom_of_the_other_spin_eV": 1.35, "hole_mass_mₑ": 22, "hole_masses_by_direction_mₑ": {"along b": 10, "at 21° from the normal to the bc plane": 36, "at 21° from c": "over 50"}, "hole_density_of_states_mass_mₑ": 9.6, "effective_density_of_valence_states_at_300_K_per_cm3": 7.5e+20, "valence_top_at": "zone-boundary point k = (0.5, 0, −0.5)", "distance_to_the_next_valence_band_of_its_spin_eV": 0.0, "distance_to_the_valence_top_of_the_other_spin_eV": 0.25}, "ground_state": {"method": "r²SCAN+U", "program": "dft", "energy_above_hull_meV_per_atom": 30, "magnetic_order": "ferrimagnetic"}, "notes_on_the_results": {"notes": ["Electrons, whose edge lies at the zone-boundary point k = (0, 0, 0.5): 18.2 mₑ at 5° from the normal to the bc plane, 19.9 along b and 130 at 5° from c, with a harmonic mean of 26.5. Their density-of-states mass, that of one band with both spins which would hold as many carriers as all their valleys do, is 10.1 mₑ. At the edge's own wavevector, the next band of its spin lies 0.07 eV higher. Among the states within 0.1 eV of the edge, that vertical distance falls to zero. The other spin's edge lies about 1.35 eV higher.", "Holes, whose edge lies at the zone-boundary point k = (0.5, 0, −0.5): 10.4 mₑ along b, 36.1 at 21° from the normal to the bc plane and 86 at 21° from c, with a harmonic mean of 22.2. Their density-of-states mass, that of one band with both spins which would hold as many carriers as all their valleys do, is 9.62 mₑ. At the edge's own wavevector, the next band of its spin lies 0.15 eV lower. Among the states within 0.1 eV of the edge, that vertical distance falls to zero. The other spin's edge lies about 0.25 eV lower.", "HSE06 puts the conduction bottom at Γ, so the electrons' masses may differ from these.", "The gap of these bands, 0.15 eV, is well under HSE06's, 2.15, but HSE06 can overstate the gaps of such compounds, so either may be the nearer.", "The real crystal may be a metal, without these band edges.", "The remaining notes are on the crystal's structure and ground state.", "The crystal's relaxation began in space group I-4 with 13 atoms in the primitive cell, and didn't keep that symmetry.", "One compound that might be among its lowest competing phases, Yb₄Fe₉O₁₇ (structure by analogy, space group C2, with 30 atoms in its primitive cell), went uncalculated, so the energy above the hull may be too low.", "The lowest calculated mixture of competing phases rests on the fitted energy of Fe, with which that metal's compounds are usually off by 0.1 eV for each of its atoms, and seldom by over 0.3. Alloys and other metal-rich compounds of Fe are left out in r²SCAN+U, and one of them might lower the mixture.", "Against the structure on which the magnetic orders were first compared, the lowest one's relaxation strains the crystal by up to 2.4% and shifts atoms by up to 0.20 Å.", "The ground state's band edges weren't searched for again with spin–orbit coupling, so its gap with that may be too wide."], "on_the_method": {"known_error": "We have no test on magnets or on bands as narrow as its electrons' and holes', whose masses depend strongly on the functional and the U, and whose real carriers often hop as small polarons."}}, "run_times": {"this_property": ["r²SCAN+U single point with band energies, 4 runs (26 atoms, 96 k-points, spin-polarised): from 5.5 min (bands at 52 k-points) to 9.6 min (bands at 320 k-points) on 16 vCPUs (AMD EPYC), summing to 31 min.", "BoltzTraP2, band interpolation and Boltzmann transport (26 atoms, 8 bands, 201 irreducible k-points): 4 s on 4 vCPUs (AMD EPYC).", "Together these used 8.4 vCPU-hours."]}}